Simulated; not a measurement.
{"formula": "Rb2Fe4O7", "space_group": "P-31m", "property": "magnetocrystalline anisotropy and orbital moments", "method": {"name": "r²SCAN with spin–orbit coupling, in the projected form, by second variation", "program": "dft", "known_error": "On insulators with first-row d³ or high-spin d⁵ ions in our tests, it missed the measured anisotropy by up to 0.35 meV per magnetic atom. On eight of those in the DFT code, second variation missed by up to 0.13 meV, which was half of that crystal's measured value, and gave the wrong sign for one with a tiny anisotropy. r²SCAN has no unique form for spins that can tilt. On 60 random magnets with small cells, in the DFT code but with older PAW data and coarser k-meshes, the spin–orbit part in its multicollinear form, which we trust less, differed from the projected form's by a median of 21%, and had the other sign for 6. In the projected form, second variation came within 10% of self-consistent runs for 56 of the 58 of those that had both."}, "notes": ["The anisotropy is for 0 K, and includes the dipolar energy. We haven't tested the orbital moments against measurements.", "The remaining notes are on the crystal's structure and ground state.", "In our tests on oxides, the gap in r²SCAN with a U missed measured ones by 0.5 eV on average, and was about as often too wide as too narrow.", "r²SCAN+U can choose the wrong magnetic order, or give one to a crystal that really has none."], "caution": "Some of these results are doubtful; see the notes after them.", "values": {"anisotropy_constant_MJ_per_m3": 0.083, "anisotropy_energy_meV_per_magnetic_atom": 0.022, "easy_axis": "c", "direction_is_clear_of_the_known_error": false, "orbital_moments_μB": {"spins along c": {"Fe1": 0.016, "Fe2": 0.017}, "spins along [1 −1 0]": {"Fe1": 0.017, "Fe2": 0.017}}}, "structure": {"cell": {"a": 5.256, "c": 6.977}, "sites": [["Rb", "2c", "1/3", "2/3", 0], ["Fe", "2d", "1/3", "2/3", 0.5], ["Fe", "2e", 0, 0, 0.2704], ["O", "1a", 0, 0, 0], ["O", "6k", 0.347, 0, 0.3404]], "relaxed_in": "r²SCAN+U (U = 2.5 eV on Fe)", "starting_structure": "a calculated one from the Materials Project"}, "ground_state": {"method": "r²SCAN+U", "program": "dft", "energy_above_hull_meV_per_atom": 21, "magnetic_order": "antiferromagnetic"}, "notes_on_the_results": {"notes": ["In the calculated order, spins are parallel out to 3.20 Å, and opposed in all of the Fe1–Fe2 pairs at 3.43 Å and in all of the Fe2–Fe2 pairs at 3.77 Å. An element's sites are numbered as they come in the structure. The real crystal's pattern can be another.", "Spin–orbit coupling is added to the collinear state by second variation. In r²SCAN the spin moments within atomic spheres are Fe1 ±3.87, Fe2 ±3.54, O2 ±0.03 μB. This calculation leaves out the U, so its moments and gap differ from the ground state's. Without spin–orbit coupling, and on a rough k-mesh, the gap is about 1.4 eV.", "The easy axis comes out as c. Spins at right angles to it, along [1 −1 0], cost 0.0216 meV per magnetic atom more, so K = 0.083 MJ/m³. K is less than semilocal functionals usually miss by in an insulator, so which direction is easier isn't settled.", "In meV per magnetic atom, the energy along [1 −1 0] less that along c is made of +0.0267 from spin–orbit coupling in second variation and −0.0051 from the dipolar fields between the atoms (without a sample's shape). Half the change in each element's spin–orbit energy is Rb −0.0011, Fe +0.0268, O +0.0001. That splits what two elements cause together equally between them, and would add up to the first part if second order were exact.", "Orbital moments are means over a site's atoms, projected on orthogonalised (Löwdin) atomic orbitals, in second variation, and positive where parallel to the atom's spin.", "The dipolar part is summed over the spin density of the run without spin–orbit coupling. It leaves out each atom's field on itself, taking an atom to be all the points that lie nearest to it. With touching spheres as the atoms, it would be −0.0005 meV per magnetic atom, in place of −0.0051.", "In its projected form, r²SCAN sees the spin density only along the direction that is being tested, so a tilt of the spins away from that direction has no exchange field.", "The finest k-mesh has 384 points, with a smearing of 0.05 eV. The directions are compared by their free energies at that smearing. The PAW data and the cutoff, of 594 eV, are the defaults of the DFT code."]}, "run_times": {"this_property": ["r²SCAN single point (26 atoms, 48 k-points, spin-polarised): 32 s on 4 vCPUs (Intel Xeon).", "NumPy and SciPy, dipolar sum over the spin density: 29 s on 4 vCPUs (Intel Xeon).", "r²SCAN single point with force-theorem magnetic anisotropy, continued from the converged state (26 atoms, 48 k-points, 384-point k-mesh for the non-self-consistent bands, spin-polarised): 5.5 min on 4 vCPUs (Intel Xeon).", "Together these used 26 vCPU-minutes."]}}